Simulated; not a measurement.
{"formula": "CaLaGa3O7", "space_group": "P2_1", "property": "spontaneous polarisation and its reversal", "method": {"name": "r²SCAN, by the Berry phase along a path from a relaxed non-polar structure, at 0 K", "program": "The DFT code, with our own scripts for that structure, the path, the branch and the barrier", "known_error": "In our tests on 22 ferroelectric phases, the polarisation at 0 K was typically 28% from the one measured at finite temperature and usually too high, by half or more in all five with barriers under 5 meV per atom. At worst it was 6.6 times the measured one in SrBi₂Ta₂O₉ and 3.5 times in Sn₂P₂S₆, or 1.9 and 2.3 times other published values, which we took up only after seeing those misses. No measurement tests the barrier or the field."}, "notes": ["The polarisation by this route is the change from the reference, a non-polar structure halfway to the reversed crystal, on the one branch that the Berry phase follows over 7 points of a path from there to the crystal, which are interpolated and not relaxed. It is the charge that this route carries, and one that moves other atoms, or turns whole molecules, can give another size or the opposite sign.", "The reference was relaxed with its symmetry held, and is given with its own axes, origin and order of sites.", "The reference is the top of the path. Another route could be easier.", "Of six far references that were found, DFT was given only the one that a learned potential, PET-OMat, chose after relaxing each itself. No value here is the potential's.", "References were sought only in the crystal's primitive cell. An antipolar order that needs a larger cell wasn't tried, and could lie far lower, even below the crystal.", "The remaining notes are on the crystal's structure and ground state.", "The gap in r²SCAN is typically 20 to 30% too narrow, by our tests."], "caution": "Some of these results are doubtful; see the notes after them.", "structure": {"cell": {"a": 5.274, "b": 7.948, "c": 7.948, "beta": 89.73}, "sites": [["Ca", "2a", 0.0275, 0, 0.4226], ["La", "2a", 0.0006, 0.1817, 0.9047], ["Ga", "2a", 0.463, 0.4862, 0.8848], ["Ga", "2a", 0.4714, 0.1989, 0.598], ["Ga", "2a", 0.495, 0.3421, 0.2401], ["O", "2a", 0.1877, 0.6973, 0.3864], ["O", "2a", 0.1958, 0.9766, 0.1085], ["O", "2a", 0.2769, 0.4154, 0.0751], ["O", "2a", 0.2997, 0.0092, 0.6778], ["O", "2a", 0.2992, 0.6898, 0.866], ["O", "2a", 0.3033, 0.3602, 0.7242], ["O", "2a", 0.309, 0.2285, 0.3968]], "relaxed_in": "r²SCAN", "starting_structure": "a guess, made by putting other elements into another crystal's structure, and relaxing or resizing it with learned potentials"}, "values": {"spontaneous_polarisation_μC_per_cm2": null, "switching_barrier_upper_bound_meV_per_atom": 63.4, "polar_well_depth_upper_bound_meV_per_atom": 63.4, "ideal_switching_field_upper_bound_MV_per_cm": null, "polarisation_by_this_route_μC_per_cm2": 9.3, "its_components_along_the_axes_μC_per_cm2": {"b": -9.3}, "quanta_between_branches_μC_per_cm2": {"b": 38.2}, "shifts_along_the_polarisation_Å": {"Ca": -0.42, "La": 0.12, "Ga1": 0.28, "Ga2": -0.02, "Ga3": 0.24, "O1": 0.0, "O2": -0.03, "O3": 0.04, "O4": 0.09, "O5": 0.06, "O6": 0.1, "O7": -0.25}, "reference_band_gap_eV": 3.83, "reference_energy_above_the_crystal_meV_per_atom": 63.4, "reference_structure": {"space_group": "P2_1/m", "cell": {"a": 5.363, "b": 7.943, "c": 7.634, "beta": 92.4}, "sites": [["Ca", "2a", 0, 0, 0], ["La", "2e", 0.0204, 0.25, 0.5904], ["Ga", "2e", 0.489, 0.25, 0.9374], ["Ga", "4f", 0.4636, 0.5746, 0.6746], ["O", "2e", 0.352, 0.25, 0.1549], ["O", "2e", 0.7611, 0.25, 0.3428], ["O", "2e", 0.8189, 0.25, 0.8889], ["O", "4f", 0.2611, 0.0267, 0.4502], ["O", "4f", 0.319, 0.0736, 0.8244]]}}, "ground_state": {"method": "r²SCAN", "program": "dft", "energy_above_hull_meV_per_atom": 0, "magnetic_order": "none"}, "notes_on_the_results": {"notes": ["The polarisation is given as this route's and not as the crystal's, since the route carries so little charge for its barrier that a field is unlikely to drive it.", "The shifts of the crystal's sites run from the reference to the crystal, and are measured from the mean of the O atoms. The largest shift in any direction is 0.76 Å, of Ca.", "No switching field is given, since the polarisation, as interpolated over 4 even steps, grows only slowly along part of the path, or falls there.", "The path has a gap at every point that was calculated.", "Another reference, in space group P2_1/m, lies 118 meV per atom above the crystal. Its unrelaxed path's barrier is 125 meV per atom. By that route the polarisation would be 9.8 μC/cm² along +b, since other atoms end in other places, and so more or less charge is carried across the crystal.", "The search went on to far references, which take a large shear, or a shift of over 1.2 Å for some atom or 0.56 Å as a root mean square. Their paths' values are printed only for comparison, since a real crystal may well not switch by so long a route.", "A far one, in space group P222_1, lies 260 meV per atom above the crystal. Its unrelaxed path's barrier is 409 meV per atom, and it carries 67.1 μC/cm².", "The remaining notes are on the crystal's structure and ground state.", "Learned potentials relaxed some other structures of this formula and put them higher, and DFT didn't calculate them, so one may still be lower."]}, "run_times": {"this_property": ["r²SCAN relaxation, 4 runs (24 atoms): from 9 s (36 k-points, 2 steps) to 19 s (24 k-points, 9 steps) on 16 vCPUs (Intel Xeon), summing to 54 s.", "r²SCAN relaxation (24 atoms, 24 k-points, 10 steps): 74 s on 4 vCPUs (Intel Xeon).", "r²SCAN single point, 3 runs (24 atoms): from 17 s (120 k-points) to 21 s (126 k-points) on 16 vCPUs (Intel Xeon), summing to 58 s.", "r²SCAN single point with band energies, 3 runs (24 atoms): from 21 s (36 k-points, bands at 94 k-points) to 30 s (36 k-points, bands at 98 k-points) on 16 vCPUs (Intel Xeon), summing to 75 s.", "r²SCAN single point with band energies, 3 runs (24 atoms): from 23 s (36 k-points, bands at 5 k-points) to 28 s (36 k-points, bands at 10 k-points) on 4 vCPUs (Intel Xeon), summing to 74 s.", "r²SCAN single point with Berry-phase polarisation, 22 runs (24 atoms, 80 k-points): 10 to 33 s each on 16 vCPUs, summing to 7.5 min.", "r²SCAN single point with Berry-phase polarisation (24 atoms, 80 k-points): 80 s on 4 vCPUs (Intel Xeon).", "The learned potential PET-OMat, screening of polarisation-switching paths (24 atoms, 6 paths): 51 s on 4 vCPUs (AMD EPYC).", "Together these used 3.1 vCPU-hours."]}}